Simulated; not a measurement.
{"material": "amorphous Sc₀.₉B₀.₁O₁.₅ on 4H-SiC", "family": "amorphous insulators on GaN and silicon carbide", "design": {"channel": "4H-SiC", "host": "Sc", "guest": "B", "share": 0.1, "nitrogen": 0}, "what": "one cell of amorphous Sc₀.₉B₀.₁O₁.₅", "formula": "Sc38B4O63", "method": "Quenched from the melt with the learned potential PET-MAD, which also gave the vibrations, and relaxed with its cell in r²SCAN (our DFT code). The gap with vibrations is from one snapshot, so its difference from the gap at rest is noisy. A gap is at Γ. It passes over one filled level for every 20 anions, and up to as many empty ones that are spread over fewer than ten atoms. Our DFT code is version 0.2.0, and VASP is version 6.6.1, in our patched build r10. PET-MAD gives forces in two ways, as the gradient of its energy and by a quicker direct prediction, which needn't agree with it. This cell was quenched with the gradient, and the glasses in the method's own check against measurements with the direct forces. The optical permittivity is from r²SCAN in VASP.", "check_against_measurements": {"summary": "Barriers for holes were compared with 18 photoemission values from three groups, mostly of simple oxides on GaN. A change of insulator within one group's values was 0.63 eV off, against 1.03 eV for predicting no change, but among the metal oxides alone it was hardly better than predicting no change. Barriers for electrons failed the same check (1.6 eV off, no better than no change), and oxynitrides, the interface's own dipole and the other properties are unchecked.", "properties": {"barrier for holes": {"bar": "missed, with an error in a change of 0.63 eV, where 0.5 was allowed and predicting no change gives 1.03", "least_change_taken_as_resolved": "0.65 eV"}}, "failed": {"barrier for electrons": "an error in a change of 1.63 eV, against a bar of 0.50 and 1.60 for predicting no change"}}, "known_limit": "Against 12 measured cases on GaN and SiC, ten of this method's conduction edges were within about 0.8 eV, as often high as low. MgO's was about 3 eV too low, and that of an oxide of Al and Ti 1.5 eV too high. So a change in the barrier for electrons between insulators was no better than predicting none.", "caveats": ["By our own rule, a cell is partly crystallised if its cations' strongest Bragg peak is over half a perfect crystal's. Glassy ones have 0.15 to 0.4 of it, and some lie between.", "The hybrid's gaps of these glasses can miss those of real films by about 2 eV either way. Silica's is 9.9 eV against a measured 8.9 (Afanas'ev and Stesmans, 2000), and MgO's barriers on GaN are 2.3 eV for holes and 0.1 for electrons, against a measured 1.2 and 2.8 (Supardan and colleagues, 2019)."], "quench_ps": 13.8, "partly_crystallised": false, "density_g_cm3": 3.528, "optical_permittivity_zz": 3.986, "gap_ev": {"r2scan": 4.491, "hse06": 5.703, "dielectric_dependent_pbe0": 6.473, "dielectric_dependent_pbe0_with_vibrations": 6.137}, "cations": {"B": {"anions_around": 3.25, "median_bond_angstrom": 1.394}, "Sc": {"anions_around": 5.868, "median_bond_angstrom": 2.098}}, "largest_force_left_ev_angstrom": 0.029, "structure_from_learned_potential": {"lattice_angstrom": [[10.93, 0.0, 0.0], [0.0, 10.93, 0.0], [0.0, 0.0, 10.93]], "sites_fractional": [["Sc", 0.9025, 0.2231, 0.0554], ["O", 0.513, 0.9591, 0.5703], ["O", 0.2765, 0.3835, 0.9048], ["Sc", 0.3439, 0.317, 0.7247], ["Sc", 0.7976, 0.9836, 0.9212], ["O", 0.56, 0.3098, 0.106], ["O", 0.9549, 0.002, 0.8193], ["Sc", 0.7575, 0.0798, 0.2484], ["O", 0.4648, 0.8286, 0.2669], ["O", 0.0707, 0.2842, 0.156], ["O", 0.8807, 0.0375, 0.0959], ["O", 0.4825, 0.2205, 0.8401], ["O", 0.9498, 0.2077, 0.6362], ["O", 0.9943, 0.7448, 0.0669], ["Sc", 0.2727, 0.9046, 0.2753], ["B", 0.2823, 0.7194, 0.4706], ["Sc", 0.3052, 0.4688, 0.3963], ["O", 0.1125, 0.9925, 0.2353], ["Sc", 0.4045, 0.5309, 0.9171], ["Sc", 0.085, 0.3507, 0.5617], ["O", 0.0676, 0.2129, 0.4058], ["Sc", 0.8784, 0.6216, 0.7156], ["Sc", 0.0881, 0.4081, 0.8503], ["Sc", 0.8021, 0.1977, 0.7451], ["O", 0.7665, 0.7493, 0.7788], ["O", 0.6642, 0.2332, 0.6293], ["O", 0.1203, 0.0276, 0.6123], ["Sc", 0.9091, 0.5827, 0.0819], ["O", 0.9533, 0.5314, 0.2494], ["O", 0.3318, 0.081, 0.3245], ["O", 0.0763, 0.5002, 0.0125], ["O", 0.0499, 0.4979, 0.6927], ["Sc", 0.174, 0.1627, 0.2547], ["Sc", 0.3028, 0.9806, 0.6529], ["O", 0.7529, 0.1648, 0.9336], ["Sc", 0.965, 0.0857, 0.5002], ["O", 0.1157, 0.4514, 0.4068], ["O", 0.3065, 0.5347, 0.0944], ["O", 0.6784, 0.8626, 0.9851], ["Sc", 0.4649, 0.1924, 0.2051], ["B", 0.8065, 0.4364, 0.9051], ["O", 0.803, 0.3965, 0.0266], ["B", 0.5613, 0.4835, 0.3609], ["Sc", 0.3689, 0.0956, 0.9345], ["Sc", 0.3923, 0.6697, 0.1858], ["Sc", 0.3793, 0.2133, 0.4502], ["O", 0.7318, 0.6279, 0.1005], ["Sc", 0.9664, 0.3574, 0.3042], ["O", 0.3815, 0.1574, 0.622], ["O", 0.991, 0.7853, 0.3395], ["Sc", 0.8285, 0.8027, 0.434], ["Sc", 0.3904, 0.8152, 0.8727], ["Sc", 0.9649, 0.8838, 0.1875], ["Sc", 0.5338, 0.5814, 0.6216], ["O", 0.8007, 0.1274, 0.4251], ["O", 0.7304, 0.5212, 0.6008], ["O", 0.5271, 0.7158, 0.7745], ["O", 0.654, 0.7617, 0.5226], ["O", 0.8304, 0.256, 0.2232], ["O", 0.8571, 0.5488, 0.8869], ["O", 0.2693, 0.6559, 0.8795], ["O", 0.5829, 0.493, 0.9531], ["O", 0.3079, 0.1903, 0.0881], ["O", 0.708, 0.0181, 0.7496], ["O", 0.7934, 0.9021, 0.2838], ["O", 0.2423, 0.8324, 0.7329], ["O", 0.0217, 0.7228, 0.7613], ["O", 0.1713, 0.6839, 0.533], ["Sc", 0.0787, 0.1386, 0.7744], ["O", 0.2874, 0.3575, 0.5394], ["O", 0.2945, 0.8535, 0.4537], ["Sc", 0.7035, 0.28, 0.4569], ["Sc", 0.0247, 0.8893, 0.6949], ["O", 0.9037, 0.9094, 0.5577], ["O", 0.4267, 0.4828, 0.732], ["Sc", 0.4943, 0.8291, 0.4522], ["O", 0.3989, 0.9417, 0.0238], ["O", 0.4516, 0.9686, 0.7916], ["O", 0.2363, 0.0721, 0.8246], ["O", 0.2448, 0.7764, 0.1443], ["O", 0.3994, 0.6829, 0.5331], ["O", 0.4814, 0.7104, 0.0195], ["O", 0.1628, 0.2926, 0.7201], ["Sc", 0.5475, 0.1022, 0.691], ["Sc", 0.6511, 0.4696, 0.1454], ["O", 0.6753, 0.4406, 0.337], ["O", 0.8944, 0.6189, 0.5034], ["Sc", 0.639, 0.8496, 0.6929], ["O", 0.5004, 0.4673, 0.4684], ["Sc", 0.6588, 0.6822, 0.935], ["O", 0.5027, 0.5382, 0.263], ["Sc", 0.1805, 0.657, 0.7114], ["Sc", 0.0546, 0.6248, 0.3854], ["Sc", 0.2301, 0.3682, 0.0875], ["B", 0.8249, 0.5104, 0.5191], ["O", 0.8698, 0.3995, 0.4765], ["O", 0.992, 0.2592, 0.8929], ["O", 0.2725, 0.6519, 0.35], ["O", 0.3133, 0.322, 0.286], ["Sc", 0.5487, 0.8933, 0.11], ["O", 0.758, 0.3694, 0.8132], ["O", 0.5439, 0.2203, 0.3772], ["Sc", 0.6176, 0.3015, 0.9342], ["Sc", 0.1627, 0.665, 0.0307], ["O", 0.5903, 0.0595, 0.1725]]}, "structure_after_r2scan": {"lattice_angstrom": [[10.665, 0.0, 0.078], [0.0, 11.153, -0.248], [0.078, -0.248, 10.927]], "sites_fractional": [["Sc", 0.9024, 0.2236, 0.0511], ["O", 0.5107, 0.9516, 0.5687], ["O", 0.2822, 0.3822, 0.9056], ["Sc", 0.3505, 0.3134, 0.7253], ["Sc", 0.7984, 0.9846, 0.9181], ["O", 0.5584, 0.3126, 0.1055], ["O", 0.9555, 0.0075, 0.8089], ["Sc", 0.7602, 0.08, 0.2436], ["O", 0.4635, 0.8302, 0.2703], ["O", 0.0741, 0.2849, 0.1506], ["O", 0.8839, 0.0367, 0.0911], ["O", 0.4871, 0.2146, 0.8358], ["O", 0.956, 0.2047, 0.6289], ["O", 0.989, 0.7406, 0.0646], ["Sc", 0.2667, 0.9059, 0.2862], ["B", 0.2733, 0.721, 0.4776], ["Sc", 0.3097, 0.4685, 0.399], ["O", 0.1004, 0.993, 0.2546], ["Sc", 0.4053, 0.5345, 0.916], ["Sc", 0.0854, 0.3514, 0.5611], ["O", 0.0765, 0.2182, 0.4022], ["Sc", 0.8772, 0.6235, 0.7194], ["Sc", 0.0911, 0.4056, 0.8504], ["Sc", 0.8108, 0.1939, 0.7471], ["O", 0.7657, 0.7553, 0.7786], ["O", 0.6717, 0.2271, 0.6289], ["O", 0.1271, 0.0239, 0.605], ["Sc", 0.9056, 0.5809, 0.0869], ["O", 0.9561, 0.5252, 0.2486], ["O", 0.3297, 0.0816, 0.3162], ["O", 0.0724, 0.502, 0.01], ["O", 0.0525, 0.5003, 0.7], ["Sc", 0.1728, 0.1595, 0.244], ["Sc", 0.3099, 0.9741, 0.6502], ["O", 0.7533, 0.1656, 0.9347], ["Sc", 0.9746, 0.0837, 0.4877], ["O", 0.1169, 0.4549, 0.4124], ["O", 0.3056, 0.5368, 0.0952], ["O", 0.6802, 0.8633, 0.987], ["Sc", 0.4682, 0.1963, 0.2051], ["B", 0.801, 0.4416, 0.9066], ["O", 0.8059, 0.4027, 0.0268], ["B", 0.5643, 0.4867, 0.3637], ["Sc", 0.377, 0.0904, 0.9317], ["Sc", 0.3909, 0.6707, 0.1904], ["Sc", 0.3711, 0.2111, 0.4491], ["O", 0.7254, 0.6316, 0.1098], ["Sc", 0.9681, 0.3581, 0.3035], ["O", 0.3838, 0.1535, 0.6164], ["O", 0.9832, 0.774, 0.3295], ["Sc", 0.8248, 0.8024, 0.4303], ["Sc", 0.3857, 0.8146, 0.873], ["Sc", 0.9602, 0.88, 0.1874], ["Sc", 0.5341, 0.5825, 0.6262], ["O", 0.8082, 0.1327, 0.4185], ["O", 0.7289, 0.5219, 0.6058], ["O", 0.5251, 0.7109, 0.7805], ["O", 0.6507, 0.7546, 0.5266], ["O", 0.8305, 0.2554, 0.2201], ["O", 0.8368, 0.558, 0.8901], ["O", 0.2661, 0.6574, 0.8797], ["O", 0.5818, 0.4914, 0.9582], ["O", 0.3104, 0.1886, 0.085], ["O", 0.7094, 0.0165, 0.7483], ["O", 0.791, 0.9057, 0.285], ["O", 0.2428, 0.8356, 0.7374], ["O", 0.0185, 0.7307, 0.7583], ["O", 0.1544, 0.6999, 0.5367], ["Sc", 0.0849, 0.1379, 0.7651], ["O", 0.2912, 0.3582, 0.5389], ["O", 0.2928, 0.852, 0.4603], ["Sc", 0.7061, 0.2802, 0.459], ["Sc", 0.0264, 0.8885, 0.6819], ["O", 0.9055, 0.9143, 0.5461], ["O", 0.432, 0.4787, 0.7332], ["Sc", 0.4923, 0.817, 0.4536], ["O", 0.3912, 0.9389, 0.0219], ["O", 0.4614, 0.9609, 0.7905], ["O", 0.2448, 0.0773, 0.8186], ["O", 0.2384, 0.7751, 0.1565], ["O", 0.3867, 0.6821, 0.5455], ["O", 0.4799, 0.712, 0.0238], ["O", 0.1659, 0.2926, 0.7158], ["Sc", 0.5532, 0.0998, 0.6834], ["Sc", 0.6468, 0.4733, 0.1464], ["O", 0.678, 0.4396, 0.3345], ["O", 0.8931, 0.6178, 0.5051], ["Sc", 0.6311, 0.85, 0.7001], ["O", 0.5027, 0.4715, 0.4714], ["Sc", 0.6636, 0.6842, 0.9389], ["O", 0.5019, 0.5438, 0.2715], ["Sc", 0.1794, 0.6602, 0.711], ["Sc", 0.0552, 0.6235, 0.3846], ["Sc", 0.2382, 0.3657, 0.0893], ["B", 0.8252, 0.5115, 0.5211], ["O", 0.8716, 0.4003, 0.479], ["O", 0.9915, 0.258, 0.8864], ["O", 0.2685, 0.6491, 0.3577], ["O", 0.3159, 0.3235, 0.2826], ["Sc", 0.5428, 0.8935, 0.1111], ["O", 0.7624, 0.367, 0.8145], ["O", 0.5431, 0.2217, 0.3798], ["Sc", 0.6177, 0.3016, 0.9334], ["Sc", 0.1603, 0.6631, 0.0341], ["O", 0.5898, 0.061, 0.1659]]}, "run_times": ["r²SCAN and HSE06 on the channel's crystal in our DFT code (8 atoms): 8 s on 16 vCPUs (Intel Xeon).", "melt and quench of the insulator on the channel with PET-MAD, 10 runs (280 atoms): 697 to 3,211 s each on 16 vCPUs (AMD EPYC, Intel Xeon).", "r²SCAN relaxation of the stack in our DFT code, 10 runs (376 atoms): 186 to 417 s each on 16 vCPUs (Intel Xeon).", "melt, quench and vibrations of the glass with PET-MAD, on its energy's gradient, 6 runs (105 atoms): 2,030 to 2,257 s each on 4 vCPUs (Intel Xeon).", "r²SCAN relaxation of the glass in our DFT code, 6 runs (105 atoms): 123 to 347 s each on 16 vCPUs (AMD EPYC).", "levels of the glass in our DFT code, once with HSE06 and twice with dielectric-dependent PBE0, 6 runs (105 atoms): 211 to 444 s each on 16 vCPUs (AMD EPYC, Intel Xeon)."]}